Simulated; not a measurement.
{"formula": "Ta2Mn3Ir", "space_group": "R-3m", "property": "plasma frequency and Fermi velocity", "method": {"name": "r²SCAN", "program": "The DFT code and BoltzTraP2 26.3.1", "known_error": "In our tests on 28 metals, its plasma frequencies missed the measured ones by 13% in the median and were mostly too high, most of all in the magnets Fe and FeSn, at 1.7 and 2.6 times the measured."}, "notes": ["BoltzTraP2 interpolated the bands from 322 irreducible k-points. The sums over the Fermi surface are at 300 K, without spin–orbit coupling, averaged over magnetic domains. The plasma frequency is Drude's, unscreened. All electrons are taken to have one mean free path λ, which isn't calculated. Correlations that make electrons heavier are left out.", "These are the figures of the magnetic order that is given, and can change much with that order.", "The remaining notes are on the crystal's structure and ground state.", "A non-collinear magnetic order, of which none was calculated, may be lower.", "r²SCAN can give a metal moments that are too large, or that the real one lacks, and can choose the wrong order."], "caution": "The crystal's structure or ground state is in some doubt; see the notes after the results.", "values": {"plasma_frequency_eV": 1.69, "rms_fermi_velocity_1e5_m_per_s": 1.37, "resistivity_times_mean_free_path_1e-16_ohm_m2": 26.0, "lowest_plasma_frequency_eV": 1.65, "highest_plasma_frequency_eV": 1.76, "resistivity_times_mean_free_path_along_best_axis_1e-16_ohm_m2": 24.2, "resistivity_times_mean_free_path_along_worst_axis_1e-16_ohm_m2": 27.0}, "structure": {"cell": {"a": 4.953, "c": 12.506}, "sites": [["Ta", "6c", 0, 0, 0.3764], ["Mn", "9d", 0.5, 0, 0.5], ["Ir", "3a", 0, 0, 0]], "relaxed_in": "r²SCAN", "starting_structure": "a calculated one, made by putting other elements into a structure from the Materials Project or the Crystallography Open Database and relaxing it with the learned potential PET-OMat"}, "ground_state": {"method": "r²SCAN", "program": "dft", "energy_above_hull_meV_per_atom": 28, "magnetic_order": "antiferromagnetic"}, "notes_on_the_results": {"notes": ["The plasma frequency is 1.65 eV in the ab plane and 1.76 along c, with a root mean square of 1.69. On their own k-mesh, these sums have 0.86 states per eV and atom at the Fermi level.", "The resistivity times λ is 27.0 × 10⁻¹⁶ Ω m² in the ab plane and 24.2 along c, with a harmonic mean of 26.0.", "The remaining notes are on the crystal's structure and ground state.", "In its magnetic order, a distortion strains the crystal by up to 0.6% and shifts atoms by up to 0.07 Å, which is averaged out in the structure that is given."]}, "run_times": {"this_property": ["r²SCAN single point with band energies, 3 runs (12 atoms, 500 k-points, spin-polarised): from 48 s (bands at 322 k-points) to 83 s (bands at 320 k-points) on 16 vCPUs (AMD EPYC), summing to 3.2 min.", "BoltzTraP2, band interpolation and Boltzmann transport, 2 runs (12 atoms, 16 bands): 9 s (134 irreducible k-points) and 9 s (322 irreducible k-points) on 4 vCPUs (AMD EPYC).", "Together these used 52 vCPU-minutes."]}}